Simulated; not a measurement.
{"formula": "Mg5PdIn2", "space_group": "I4/mmm", "property": "Bader charges", "method": {"name": "r²SCAN, with Bader's analysis of the density", "program": "our DFT code", "known_error": "In our tests on over 100 crystals, our DFT code's and VASP's mean charges of an element differed by 0.01 e in the median, and by about 0.3 e at most, in perchlorates, where our DFT code's match a calculation with all the electrons."}, "notes": ["Sites are numbered by element in the order of the structure's list, and are given only where an element's atoms differ by 0.05 e or more.", "A Bader charge is not an oxidation state: in a salt it's usually smaller, and in an alloy it also counts how the atoms share the space.", "Our own script averages the atoms' charges, and gives any maximum of the density on a bond between two like atoms of a non-metal or metalloid to those atoms.", "Electrons between the atoms, as in an electride, count as an atom's unless the density has a maximum there."], "values": {"mean_charges_e": {"Mg": 1.38, "Pd": -4.5, "In": -1.19}, "charges_of_unlike_sites_e": {"Mg1": 1.29, "Mg2": 1.4}, "mean_basin_volumes_Å3": {"Mg": 8.0, "Pd": 55.0, "In": 34.0}}, "structure": {"cell": {"a": 4.343, "c": 17.302}, "sites": [["Mg", "2a", 0, 0, 0], ["Mg", "8g", 0, 0.5, 0.1148], ["Pd", "2b", 0, 0, 0.5], ["In", "4e", 0, 0, 0.2468]], "relaxed_in": "r²SCAN", "starting_structure": "a calculated one from the Alexandria database"}, "ground_state": {"method": "r²SCAN", "program": "our DFT code", "energy_above_hull_meV_per_atom": 77, "magnetic_order": "none"}, "run_times": {"this_property": ["Our DFT code, r²SCAN single point with Bader charges (8 atoms, 512 k-points): 17 s on 4 vCPUs (Intel Xeon)."]}}